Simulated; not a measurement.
{"formula": "LiN3", "space_group": "C2/m", "property": "surface energy and band edges", "of": {"face": "(3 1 -1)", "termination": "N, with LiN at 0.17 Å beneath it as cut"}, "method": {"name": "r²SCAN on a slab, with HSE06 for the band edges that are marked so", "program": "dft", "known_error": "In our tests on ten faces, ionisation energies were on average 0.4 eV off in HSE06 and 0.8 in r²SCAN, and up to 1.1 and 1.7 too low (MgO), and seven faces' affinities 0.3 and 0.4 eV off on average, and up to 0.9 and 1.2; the surface energy is untested."}, "notes": ["The cut breaks 15.0 Li–N (2.18 to 2.27 Å) bonds per nm², for the two new faces together.", "The slab is bare and stoichiometric. A learned potential (PET-OMat) chose its cut and starting positions, from which r²SCAN relaxed it, with its middle held. A reconstruction may have been missed.", "The remaining notes are on the crystal's structure and ground state.", "r²SCAN makes azides too stable beside N₂. So an azide can seem stable though the real one would release energy by giving off N₂.", "The gap in r²SCAN is typically 20 to 30% too narrow, by our tests."], "structure": {"cell": {"a": 5.541, "b": 3.296, "c": 4.849, "beta": 105.03}, "sites": [["Li", "2a", 0, 0, 0], ["N", "2d", 0, 0.5, 0.5], ["N", "4i", 0.3849, 0, 0.2605]], "relaxed_in": "r²SCAN", "starting_structure": "a calculated one from the Materials Project", "slab": {"atoms": 44, "thickness_A": 17.6, "surface_cell": {"a": 5.19, "b": 5.67, "gamma": 114.8}}}, "values": {"surface_energy_J_per_m2": 0.25, "ionisation_energy_eV": 6.11, "electron_affinity_eV": 1.97, "ionisation_energy_hse06_eV": 6.63, "electron_affinity_hse06_eV": 1.61, "gap_at_face_eV": 4.14, "tensile_surface_stress_averaged_over_directions_N_per_m": -0.1, "outer_atoms_move_out_from_slab_middle_A": {"N": 0.02}}, "ground_state": {"method": "r²SCAN", "program": "dft", "energy_above_hull_meV_per_atom": 52, "magnetic_order": "none"}, "run_times": {"this_property": ["The learned potential PET-OMat, first guess at the structure, which DFT may not use (4 atoms): 16 s on 4 vCPUs (Intel Xeon).", "The learned potential PET-OMat, screening and relaxations of candidate slabs, 3 runs (at most 128 atoms): from 49 s (1 face) to 3.7 min (12 faces) on 16 vCPUs (Intel Xeon), summing to 5.9 min.", "r²SCAN relaxation in a fixed cell, 6 runs (cell with vacuum): from 7 s (32 atoms, 20 k-points, 4 steps) to 12 s (28 atoms, 12 k-points, 6 steps) on 16 vCPUs, summing to 57 s.", "r²SCAN single point, 5 runs (cell with vacuum): from 6 s (32 atoms, 35 k-points) to 13 s (44 atoms, 16 k-points) on 16 vCPUs, summing to 41 s.", "r²SCAN single point, 7 runs: from 7 s (4 atoms, 315 k-points) to 19 s (24 atoms, 35 k-points, cell with vacuum) on 4 vCPUs (Intel Xeon), summing to 78 s.", "r²SCAN single point with band energies, 3 runs (cell with vacuum): from 14 s (32 atoms, 35 k-points, bands at 37 k-points) to 20 s (44 atoms, 16 k-points, bands at 38 k-points) on 16 vCPUs (Intel Xeon), summing to 51 s.", "r²SCAN single point with band energies, 2 runs (4 atoms, bands at 1 k-point): 6 s (147 k-points) and 7 s (196 k-points) on 4 vCPUs (Intel Xeon).", "HSE06 single point with band energies (4 atoms, 147 k-points, bands at 6 k-points): 6 s on 16 vCPUs (Intel Xeon).", "HSE06 single point, 3 runs (cell with vacuum): from 12 s to 25 s (both of those: 24 atoms, 12 k-points) on 16 vCPUs, summing to 54 s.", "Together these used 2.6 vCPU-hours.", "These runs were for 3 cuts of its faces together."]}}